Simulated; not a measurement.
{"material": "amorphous B₇₀H₂₁N₉ at 2.498 g/cm³", "family": "covalent amorphous films", "design": {"base": "B", "second": "H", "second_percent": 21, "third": "N", "third_percent": 9, "fourth": null, "fourth_percent": 0, "packing": 105}, "nominal_atomic_percent": {"B": 70.0, "H": 21.0, "N": 9.0}, "method": "One cell of this glass, which learned potentials quenched from the melt and DFT then relaxed. One cell's values scatter about the glass's. Springs hindered gas molecules from forming while it was hot, and where there is Si they also hinder any O from bonding to C or H. The density is an input. So fast a quench leaves far more dangling bonds than a real film has, and the composition may really crystallise or unmix. VASP then calculated the cells in r²SCAN+rVV10 at one k-point, without spin. A cell counts as relaxed if no force is over 0.15 eV/Å. A learned potential proposes how the ions follow a strain or a field, and directions in which it slides are pinned. That can leave one cell's modulus a fifth too high. The moduli are Voigt's averages, an upper bound. Neighbours are counted within 0.4 Å of the sum of their covalent radii but not across four-membered rings, and their means are over the atoms other than hydrogen. The mean bond length averages each kind of bond's median, and leaves out bonds to hydrogen. The formation energy is from the elements' crystals and molecules, whose runs had their own cutoff and k-meshes, with no correction. The electrons' responses are plain r²SCAN's. The spectrum is of independent electrons on a finer mesh, with the empty bands raised by HSE06's shift. The index is at 633 nm, from ε∞ in a finite field, with that spectrum's dispersion. A defect's absorption can pull a cell's index below √ε∞.", "check_against_measurements": {"summary": "Against measurements on deposited films, at their measured densities, this method's mean error, and its root-mean-square error in a change, were: Young's modulus 15% high and 31% (9 cases, and 4 with no value); index 31% high and 76% (10 cases, and 7 with no value); dielectric constant κ 4% low and 23% (13 cases, and 1 with no value). Over amorphous materials of all sorts, they were 1% high and 2% for 50 bond lengths, and 1% high and 13% for 53 coordination numbers. The index did no better than predicting no change. No formation energy or thermal conductivity was compared.", "properties": {"Young's modulus": {"bar": "missed, with an error in a change of 31%, against a bar of 22% and 143% for predicting no change", "least_change_taken_as_resolved": "37%"}, "dielectric constant κ": {"bar": "missed, with an error in a change of 23%, against a bar of 15% and 40% for predicting no change", "least_change_taken_as_resolved": "27%"}, "mean bond length": {"bar": "missed, with an error in a change of 2.7% among films, against a bar of 2% and 22% for predicting no change", "least_change_taken_as_resolved": "4%"}, "mean coordination number": {"bar": "missed, with an error in a change of 13% (15% among films), against a bar of 10% and 69% for predicting no change", "least_change_taken_as_resolved": "17%"}}, "failed": {"refractive index": "an error in a change of 76%, against a bar of 3.5% and 18% for predicting no change"}}, "atoms_in_the_cell": {"B": 80, "H": 24, "N": 10}, "density_g_per_cm3": 2.498, "mean_coordination": 5.656, "mean_bond_length_angstrom": 1.715, "formation_energy_ev_per_atom": 0.065, "pressure_gpa": 24.402, "hse06_gap_between_levels_at_gamma_ev": 0.672, "failures": ["It gave no response to a field. The electrons didn't reach self-consistency.", "It gave no elastic constants. The learned potential, which proposes the ions' moves, kept sliding into other minima."], "structure_from_the_learned_potential": {"cubic_cell_side_angstrom": 8.811, "positions_angstrom": {"B": [[3.049, 6.905, 0.417], [0.031, 1.177, 3.523], [0.829, 1.547, 5.071], [8.367, 8.378, 3.583], [0.323, 8.086, 0.972], [6.692, 2.347, 5.455], [1.46, 8.778, 5.669], [8.011, 4.054, 7.48], [5.258, 5.255, 8.206], [1.671, 8.184, 7.295], [5.092, 3.864, 7.312], [8.468, 5.522, 6.817], [5.94, 4.363, 2.042], [4.136, 3.833, 5.738], [0.806, 0.914, 6.812], [7.093, 5.204, 8.243], [0.17, 4.927, 1.497], [1.312, 6.832, 0.112], [5.071, 7.148, 4.594], [0.523, 5.343, 3.112], [5.79, 0.083, 0.224], [6.505, 5.502, 3.017], [7.741, 7.735, 5.157], [4.819, 5.184, 0.97], [8.009, 7.954, 8.245], [4.332, 2.521, 8.238], [4.07, 0.637, 6.169], [2.228, 7.979, 4.441], [2.318, 2.988, 3.097], [3.348, 1.552, 7.345], [2.589, 5.709, 8.123], [5.71, 0.914, 5.767], [6.752, 3.245, 6.855], [2.965, 6.402, 6.514], [6.752, 1.535, 6.943], [0.005, 8.212, 6.539], [4.409, 3.659, 1.692], [0.681, 4.072, 6.725], [3.493, 6.89, 4.98], [2.154, 2.513, 4.76], [2.069, 4.144, 7.777], [1.107, 0.931, 0.881], [3.181, 5.199, 5.353], [2.033, 8.324, 0.408], [0.402, 6.873, 7.555], [8.304, 0.6, 0.273], [6.269, 8.429, 4.878], [1.019, 1.989, 2.227], [2.013, 0.88, 8.131], [2.996, 8.141, 6.035], [7.28, 3.363, 1.761], [8.002, 6.118, 2.422], [8.124, 2.356, 4.592], [6.323, 6.961, 5.771], [6.261, 5.294, 4.869], [5.055, 2.383, 4.892], [8.078, 0.727, 7.411], [1.481, 5.559, 6.838], [0.535, 3.306, 8.233], [0.857, 3.716, 2.583], [0.69, 3.212, 5.375], [6.556, 2.292, 0.753], [1.59, 3.981, 4.228], [8.039, 3.913, 0.351], [8.333, 2.699, 2.875], [3.407, 2.253, 5.732], [0.511, 1.698, 8.256], [7.239, 5.116, 1.2], [7.835, 5.328, 4.004], [7.666, 6.053, 5.486], [5.136, 0.97, 7.62], [5.827, 3.863, 5.576], [3.355, 3.261, 7.14], [5.94, 2.485, 8.082], [1.806, 1.395, 3.582], [0.556, 7.623, 4.803], [5.837, 2.796, 2.23], [5.948, 6.646, 7.647], [8.712, 3.904, 4.04], [4.085, 6.409, 7.788]], "H": [[3.906, 8.526, 1.13], [4.552, 5.478, 3.544], [6.048, 1.221, 3.556], [2.782, 2.718, 0.762], [4.569, 1.467, 2.961], [3.126, 5.58, 2.108], [5.186, 8.254, 2.158], [2.546, 8.638, 2.435], [7.053, 0.747, 1.906], [5.507, 8.259, 3.86], [7.347, 7.919, 1.928], [4.004, 3.92, 3.703], [3.639, 0.318, 3.594], [4.01, 7.516, 8.421], [4.154, 6.844, 2.229], [0.892, 6.515, 5.05], [3.957, 1.685, 1.225], [5.692, 7.479, 6.718], [2.651, 6.772, 4.006], [1.43, 6.101, 3.12], [6.623, 6.96, 0.619], [1.552, 3.883, 0.124], [2.226, 5.055, 4.482], [0.888, 5.732, 0.835]], "N": [[3.544, 3.708, 2.831], [5.382, 6.021, 3.733], [2.654, 0.162, 3.404], [5.347, 1.955, 3.397], [6.561, 7.599, 8.624], [4.847, 8.811, 1.383], [3.795, 2.606, 0.791], [3.752, 6.193, 1.563], [8.265, 7.608, 2.238], [6.999, 0.889, 0.897]]}}, "structure_relaxed_by_dft": {"cubic_cell_side_angstrom": 8.811, "positions_angstrom": {"B": [[3.035, 6.97, 0.432], [0.047, 1.136, 3.52], [0.831, 1.498, 5.088], [8.438, 8.346, 3.554], [0.284, 8.075, 0.941], [6.687, 2.302, 5.436], [1.432, 8.663, 5.742], [8.02, 4.041, 7.46], [5.462, 5.255, 8.186], [1.679, 8.213, 7.343], [5.155, 3.874, 7.31], [8.5, 5.487, 6.729], [5.857, 4.422, 1.792], [4.19, 3.808, 5.71], [0.795, 0.88, 6.837], [7.389, 5.402, 8.221], [0.227, 4.914, 1.481], [1.322, 6.779, 0.039], [5.101, 7.146, 4.547], [0.515, 5.286, 3.143], [5.752, 0.149, 0.261], [6.463, 5.494, 2.824], [7.773, 7.76, 5.166], [4.582, 5.232, 0.844], [7.931, 8.026, 8.284], [4.363, 2.549, 8.249], [4.074, 0.556, 6.279], [2.218, 7.916, 4.481], [2.31, 2.992, 3.08], [3.336, 1.56, 7.349], [2.652, 5.664, 8.151], [5.649, 0.894, 5.755], [6.786, 3.235, 6.825], [2.978, 6.284, 6.553], [6.739, 1.546, 6.953], [8.691, 8.173, 6.643], [4.319, 3.738, 1.642], [0.704, 4.048, 6.731], [3.523, 6.851, 4.995], [2.173, 2.475, 4.773], [2.084, 4.1, 7.781], [1.111, 0.938, 0.883], [3.298, 5.175, 5.348], [1.978, 8.3, 0.364], [0.168, 6.753, 7.7], [8.289, 0.625, 0.31], [6.283, 8.456, 4.846], [1.051, 1.955, 2.232], [1.991, 0.928, 8.129], [2.989, 8.073, 6.108], [7.271, 3.363, 1.769], [8.027, 6.108, 2.393], [8.116, 2.304, 4.603], [6.38, 6.98, 5.723], [6.263, 5.276, 4.77], [5.05, 2.445, 4.89], [8.056, 0.762, 7.436], [1.495, 5.538, 6.949], [0.56, 3.311, 8.27], [0.827, 3.664, 2.586], [0.689, 3.166, 5.387], [6.664, 2.337, 0.71], [1.559, 3.972, 4.227], [8.043, 3.883, 0.353], [8.311, 2.661, 2.883], [3.433, 2.269, 5.753], [0.49, 1.707, 8.278], [7.361, 5.228, 1.096], [7.781, 5.278, 3.906], [7.682, 6.023, 5.397], [5.164, 1.002, 7.66], [5.854, 3.881, 5.575], [3.373, 3.255, 7.154], [5.956, 2.494, 8.087], [1.826, 1.351, 3.599], [0.555, 7.549, 4.756], [5.791, 2.887, 2.204], [5.896, 6.75, 7.653], [8.67, 3.863, 4.044], [4.16, 6.35, 7.876]], "H": [[3.881, 8.535, 1.179], [4.552, 5.499, 3.513], [5.802, 1.212, 3.439], [2.801, 2.597, 0.791], [4.33, 1.739, 2.993], [3.08, 5.675, 2.185], [5.181, 8.341, 2.217], [2.493, 8.556, 2.453], [7.072, 0.804, 1.982], [5.531, 8.251, 3.819], [7.356, 7.93, 1.912], [3.894, 4.053, 3.684], [3.645, 0.218, 3.543], [4.029, 7.511, 8.441], [4.189, 6.901, 2.228], [0.955, 6.459, 4.99], [4.06, 1.641, 1.235], [5.812, 7.57, 6.693], [2.698, 6.714, 4.023], [1.465, 5.998, 3.123], [6.578, 7.036, 0.668], [1.617, 3.805, 0.131], [2.208, 4.99, 4.559], [1.063, 5.671, 0.916]], "N": [[3.455, 3.841, 2.79], [5.398, 6.033, 3.653], [2.642, 0.088, 3.414], [5.227, 2.054, 3.354], [6.491, 7.668, 8.673], [4.811, 0.046, 1.422], [3.822, 2.562, 0.821], [3.697, 6.278, 1.597], [8.271, 7.601, 2.206], [6.995, 0.921, 0.97]]}}, "run_times": ["melt and quenches on learned NEPs in LAMMPS, and an anneal on PET-MAD-S 1.6, 6 runs (114 to 120 atoms): 4,808 to 7,429 s each on 4 vCPUs (AMD EPYC, Intel Xeon).", "r²SCAN+rVV10 relaxation in VASP, 6 runs (114 to 120 atoms): 490 to 1,212 s each on 16 vCPUs (AMD EPYC, Intel Xeon).", "r²SCAN response to a field in VASP, 2 runs (118 to 120 atoms): 1,099 to 1,568 s each on 16 vCPUs (AMD EPYC).", "r²SCAN+rVV10 force constants in VASP, with no result: 444 s on 16 vCPUs (AMD EPYC).", "r²SCAN+rVV10 elastic constants in VASP, with no result, 2 runs: 453 to 458 s each on 16 vCPUs (AMD EPYC).", "HSE06 levels in VASP, 4 runs (114 to 120 atoms): 58 to 97 s each on 16 vCPUs (AMD EPYC).", "r²SCAN optical spectrum in VASP, 4 runs (114 to 120 atoms): 183 to 309 s each on 16 vCPUs (AMD EPYC, Intel Xeon).", "r²SCAN response to a field in VASP, with no result, 2 runs: 1,350 to 2,347 s each on 16 vCPUs (AMD EPYC, Intel Xeon).", "r²SCAN+rVV10 elastic constants in VASP, 4 runs (114 to 118 atoms): 697 to 1,719 s each on 16 vCPUs (AMD EPYC, Intel Xeon).", "r²SCAN+rVV10 force constants in VASP (118 atoms): 853 s on 16 vCPUs (AMD EPYC)."]}